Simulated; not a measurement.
{"formula": "Sc4IrZn3", "space_group": "P4/mmm", "property": "orbital make-up of the electronic states", "method": {"name": "r²SCAN, with Löwdin's projections of the states", "program": "our DFT code", "known_error": "In our tests on 61 crystals, our DFT code and VASP agreed within 0.05 eV on a centre and 1 point on a share nine times in ten, but another choice of orbitals often changes a share by 10 to 60% of itself, and typically moves a centre by 0.1 eV, or by 0.3 for an early metal's d and 0.7 for a metal's p."}, "notes": ["Our DFT code projects the states on free atoms' orbitals, made orthogonal by Löwdin's method, and our own script averages over energy, so counts and shares are approximate.", "A shell's centre is the mean energy of the middle 80% of its filled states, over all its element's atoms, and its marks are the means around their 10% and 90% points. Its count includes its share of the bonds, so a formally empty shell has one too.", "In our tests against measurement (in arXiv:1505.05245 and arXiv:2007.11150), r²SCAN put the d states of Zn and Cd 1.6 to 3.2 eV too high.", "Energies are from the Fermi level, and states are counted down to −12 eV, or −17 for Sc 3d and Zn 3d. A shell may have gaps between its marks, so its centre is a mean and needn't be a level. Weight in a distant band can pull a mark far out, and the centre too.", "Densities of states are of both spins, and are converged to about 5%, except beside narrow peaks and in dips. Those at the Fermi level are averaged over about 0.1 eV, so beside a steep edge they take in its tail.", "The rest of the states lies in shells that aren't named, such as most elements' outer s, or in no orbital, as between the atoms. Most metals' empty p shells aren't projected on, so their neighbours' counts and shares take in part of that weight.", "The d shell of Sc is wide enough to take in part of the neighbours' states, so its weight in the filled states and at the Fermi level can be too high.", "These states are calculated without spin–orbit coupling, which would split Ir 5d."], "values": {"filled_shells": {"Sc 3d": {"electrons_per_atom": 2.1, "centre_eV": -1.9, "lower_mark_eV": -4.7, "upper_mark_eV": -0.3}, "Ir 5d": {"electrons_per_atom": 8.1, "centre_eV": -2.89, "lower_mark_eV": -3.7, "upper_mark_eV": -1.9}, "Zn 3d": {"electrons_per_atom": 9.9, "centre_eV": -7.29, "lower_mark_eV": -7.5, "upper_mark_eV": -7.1}}, "states_at_the_fermi_level_per_eV_per_atom": 0.65, "mean_states_per_eV_per_atom_in_ranges_from_the_fermi_level": {"−1.5 to 0 eV": 0.62, "−0.3 to 0 eV": 0.6, "0 to 0.3 eV": 0.52, "0 to 1.5 eV": 0.74}, "shares_at_the_fermi_level_percent": {"Sc 3d": 66, "Ir 5d": 5, "Zn 3d": 1, "the rest": 28}, "states_at_the_fermi_level_per_eV_per_atom_of_its_element": {"Sc 3d": 0.86, "Ir 5d": 0.29, "Zn 3d": 0.018}}, "structure": {"cell": {"a": 4.647, "c": 6.616}, "sites": [["Sc", "4i", 0, 0.5, 0.2426], ["Ir", "1a", 0, 0, 0], ["Zn", "1b", 0, 0, 0.5], ["Zn", "1c", 0.5, 0.5, 0], ["Zn", "1d", 0.5, 0.5, 0.5]], "relaxed_in": "r²SCAN", "starting_structure": "a calculated one from the Alexandria database"}, "ground_state": {"method": "r²SCAN", "program": "our DFT code", "energy_above_hull_meV_per_atom": 1, "magnetic_order": "none"}, "notes_on_the_results": {"notes": ["Within 1.5 eV of the Fermi level the density of states, per eV and atom and averaged over about 0.1 eV, is highest (1.76) at +1.45 eV. Within 1.5 eV of the Fermi level it is lowest (0.39) at +0.85 eV."]}, "run_times": {"this_property": ["Our DFT code, r²SCAN single point with density of states (8 atoms, 384 k-points, 1,960-point k-mesh for the density of states): 13 s on 16 vCPUs (AMD EPYC)."]}}